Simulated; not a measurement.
{"formula": "Tl2YPuS4", "space_group": "P2/m", "property": "a calculation that gave no result", "of": {"calculation": "an absorption spectrum", "settings": {"gap": "HSE06", "wavelength": 589, "thickness": 500}}, "method": {"name": "an absorption spectrum, for the crystal as relaxed in r²SCAN+rVV10", "program": "dft"}, "notes": ["The remaining notes are on the crystal's structure and ground state.", "A partly filled 5f shell has several states in r²SCAN, and a calculation can end in one that is up to 0.1 eV per atom above the lowest, with another gap and another ranking of the magnetic orders.", "With moments on an open 5f shell, the gap in r²SCAN+rVV10 was typically one to two thirds of HSE06's in our tests, both without spin–orbit coupling, which may narrow them.", "With spin–orbit coupling a gap in r²SCAN+rVV10 is usually too narrow, so it needn't be nearer the real one than the gap without.", "r²SCAN+rVV10 can choose the wrong magnetic order, or give one to a crystal that really has none."], "caution": "The crystal's structure or ground state is in some doubt; see the notes after the results.", "structure": {"cell": {"a": 7.042, "b": 4.04, "c": 7.765, "beta": 107.4}, "sites": [["Tl", "1a", 0, 0, 0], ["Tl", "1e", 0.5, 0.5, 0], ["Y", "1f", 0, 0.5, 0.5], ["Pu", "1g", 0.5, 0, 0.5], ["S", "2m", 0.2287, 0, 0.7004], ["S", "2n", 0.2611, 0.5, 0.2983]], "relaxed_in": "r²SCAN+rVV10", "starting_structure": "a calculated one from the Alexandria database"}, "ground_state": {"method": "r²SCAN+rVV10", "program": "dft", "energy_above_hull_meV_per_atom": 1, "magnetic_order": "antiferromagnetic"}, "notes_on_the_results": {"notes": ["It stopped with an error.", "The remaining notes are on the crystal's structure and ground state.", "The ground state's moments on plutonium are the spins alone, without the orbital moments that spin–orbit coupling brings. The real moments on plutonium, and their order, may be quite different, or they may vanish."]}, "run_times": {"this_calculation": ["r²SCAN+rVV10 single point with independent-particle optics (16 atoms, 105 k-points, 1 k-point for the optics, 59 empty bands, spin-polarised): 5.2 min on 16 vCPUs (Intel Xeon).", "The DFT code, check of an input that wasn't run, unfinished: 1 s on 16 vCPUs (Intel Xeon).", "Together these used 84 vCPU-minutes."]}}